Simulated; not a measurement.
{"material": "H-WSTe (S–W–Te from the bottom) on H-WSTe (Te–W–S from the bottom), antiparallel", "series": ["One layer on H-WSTe (Te–W–S from the bottom), antiparallel, on a common lattice: the upper layer changes", "H-WSTe (S–W–Te from the bottom) on one layer, antiparallel, on a common lattice: the lower layer changes", "Bilayers of one compound, trigonal prismatic (H), with a centre of inversion: the compound changes"], "method": "Plane-wave PAW DFT in VASP, with static nuclei and a dipole correction, for a free-standing stack. It's relaxed in r²SCAN+rVV10 at 380 eV and 12×12 k-points, and again in each of rev-vdW-DF2, optB86b-vdW and LDA, on that method's own lattice. The lattice is the lone layer's. HSE06-D3(BJ) gives single points on the r²SCAN+rVV10 structures, at 350 eV and 9×9 k-points. Levels are generalised Kohn–Sham ones, on the mesh and the lines of symmetry, or for HSE06 on its mesh and at the main method's edges and valleys. Spin–orbit coupling is left out unless it's named, and starts with spin were tried in r²SCAN+rVV10. Each layer's type of structure is assumed, and it may never have been made in that form. The whole upper layer is shifted along the cell's long diagonal, and at each shift only its mean place in the plane is held. Each stacking keeps its symmetry, which in the hollows is threefold. Barriers and stresses are read from a Fourier series through those energies and slopes. Real bilayers switch by moving their walls, so the barrier gives no coercive field. The FFT grids are set by hand, so that compared runs share them, and VASP warns wherever one is under its accurate size.", "definitions": "In the eclipsed stacking the facing anions lie over each other, and the hollow ones are a third and two thirds of the cell's long diagonal from it. A stacking's letters are its planes' sites from the bottom, with capitals for the anions and a space between layers. Two layers are parallel if the sites run the same way from the first plane of each to its second. The binding energy is against the layers alone on the same lattice, per area of one interface, and a spacing is between the facing planes of atoms.", "known_errors": ["Against measurements, r²SCAN+rVV10's mean absolute error, as a share of their mean, is 16% for the steps of BN's and four dichalcogenides' parallel stacks of 2 to 6 layers (chiefly Wang et al., arXiv:2108.07659, and Cao et al., arXiv:2407.20303; 14 values, mostly too low; 18% in changes between like cases, with 13 of 16 the right way; mark met); 2.8% for a BN bilayer's steps up to 1.7 GPa (arXiv:2609.30491; 5 values, mostly too high; 13% in changes between like cases, with 10 of 10 the right way; mark met); 6% for the splittings at K between the layers of WSe₂ (2 values; 36% in changes between like cases, with 1 of 1 the right way; mark met); 7% for bilayers' shear modes (10 values, mostly too low; 29% in changes between like cases, with 4 of 4 the right way; mark met); 6% for their breathing modes (7 values, mostly too low; 48% in changes between like cases, with 5 of 5 the right way; mark met); 51% for a shear wall's width in WS₂ (Weston et al., arXiv:1911.12664, who don't define it; 1 value, too high; mark missed); 0.3% for hexagonal layers' lattice constants, against their bulk crystals' (11 values, mostly too high; 2.2% in changes between like cases, with 53 of 53 the right way; mark met); 1.6% for the distances between layers' middles, against their bulk crystals' (13 values, mostly too high; 3.4% in changes between like cases, with 67 of 67 the right way; mark met). The marks are our own, and were set beforehand.", "Barriers and binding energies weren't checked against measurements. In an early sample of these bilayers, the bridge's energy differs from the RPA's by 6% (40 cases, and 30% at worst) in r²SCAN+rVV10, and by 77% (40 cases, mostly above, and 124% at worst) in HSE06-D3(BJ). Neither the RPA nor HSE06-D3(BJ) has its own spacings, on which that energy depends steeply.", "The LDA has no long-range dispersion. Its binding energies in an early sample of bilayers differ from r²SCAN+rVV10's by 34% (144 cases, mostly below, and 50% at worst).", "In an early sample, Quantum ESPRESSO differs from VASP by 7% (47 cases, mostly below, and at worst −9.9 against +1.9 mV) in the step, and 11% (56 cases, mostly below, and 18% at worst) in the bridge's energy. Each such percentage is the sum of the differences' sizes over the sum of the values'. A later case can differ by more than the sample's worst.", "A Janus layer's own step differs between the codes through Quantum ESPRESSO's potentials, which were made for PBE. In one MoSSe layer its step is 11% under VASP's with PseudoDojo's and 5% over with SG15's, while harder potentials move VASP's by under 2%.", "Band edges and gaps weren't checked against measurements. These methods' gaps, HSE06's included, are usually under a free layer's quasiparticle gap."], "layers_from_the_bottom": [{"layer": "H-WSTe (Te–W–S from the bottom)", "structure": "trigonal prismatic (H)", "r²SCAN+rVV10": {"own_lattice_constant_A": 3.35, "strain_percent": 0.0, "size_of_its_own_step_V": 1.459}}, {"layer": "H-WSTe (S–W–Te from the bottom)", "structure": "trigonal prismatic (H)", "r²SCAN+rVV10": {"own_lattice_constant_A": 3.35, "strain_percent": 0.0, "size_of_its_own_step_V": 1.459}}], "symmetry": "The pair has a centre of inversion at every shift, so no stacking has a dipole, and it isn't a sliding ferroelectric.", "lattice_constant_A": {"r²SCAN+rVV10": 3.35, "rev-vdW-DF2": 3.346, "optB86b-vdW": 3.343, "LDA": 3.3}, "binding_energy_in_the_lower_hollow_meV_per_A2": {"r²SCAN+rVV10": 21.59, "LDA": 12.54}, "stackings": {"first hollow": {"sites": "AbA BaB", "spacing_A": {"r²SCAN+rVV10": 3.093, "rev-vdW-DF2": 3.028, "optB86b-vdW": 3.044, "LDA": 2.932}, "upward_force_left_on_the_upper_layer_eV_per_A_per_cell": {"HSE06-D3(BJ)": -0.141}, "shear_mode_of_rigid_layers_per_cm": {"r²SCAN+rVV10": 13.3, "rev-vdW-DF2": 13.3, "optB86b-vdW": 13.1, "LDA": 14.0}, "breathing_mode_of_rigid_layers_per_cm": {"r²SCAN+rVV10": 27.1, "rev-vdW-DF2": 27.8, "optB86b-vdW": 27.1, "LDA": 28.3}, "gap_eV": {"r²SCAN+rVV10": 0.676, "rev-vdW-DF2": 0.521, "rev-vdW-DF2 with spin–orbit coupling": 0.473, "optB86b-vdW": 0.547, "LDA": 0.397, "HSE06": 1.038}, "valence_and_conduction_edges_against_the_vacuum_above_eV": {"r²SCAN+rVV10": [-3.809, -3.133], "rev-vdW-DF2": [-3.87, -3.348], "rev-vdW-DF2 with spin–orbit coupling": [-3.851, -3.378], "optB86b-vdW": [-3.841, -3.294], "LDA": [-3.794, -3.397], "HSE06": [-3.968, -2.93]}, "their_places": {"r²SCAN+rVV10": ["Γ, with 50% and 50% on the layers from the bottom", "0.56 of the way from Γ to K, with 50% and 50% on the layers from the bottom"], "rev-vdW-DF2 with spin–orbit coupling": ["Γ, with 50% and 50% on the layers from the bottom", "0.56 of the way from Γ to K, with 50% and 50% on the layers from the bottom"], "HSE06": ["Γ, with 50% and 50% on the layers from the bottom", "0.56 of the way from Γ to K, with 50% and 50% on the layers from the bottom"]}}, "second hollow": {"sites": "AbA CbC", "energy_over_the_first_hollow_meV_per_cell": {"r²SCAN+rVV10": 1.11, "optB86b-vdW": -2.47, "LDA": -1.13, "HSE06-D3(BJ)": -10.24}, "spacing_A": {"r²SCAN+rVV10": 3.025, "rev-vdW-DF2": 2.928, "optB86b-vdW": 2.953, "LDA": 2.79}, "upward_force_left_on_the_upper_layer_eV_per_A_per_cell": {"HSE06-D3(BJ)": -0.143}, "shear_mode_of_rigid_layers_per_cm": {"r²SCAN+rVV10": 14.4, "rev-vdW-DF2": 15.7, "optB86b-vdW": 15.1, "LDA": 17.4}, "breathing_mode_of_rigid_layers_per_cm": {"r²SCAN+rVV10": 24.3, "rev-vdW-DF2": 24.9, "optB86b-vdW": 24.4, "LDA": 24.5}, "gap_eV": {"r²SCAN+rVV10": 0.586, "rev-vdW-DF2": 0.4, "optB86b-vdW": 0.435, "LDA": 0.215, "HSE06": 0.942}, "valence_and_conduction_edges_against_the_vacuum_above_eV": {"r²SCAN+rVV10": [-3.724, -3.138], "rev-vdW-DF2": [-3.757, -3.357], "optB86b-vdW": [-3.737, -3.302], "LDA": [-3.623, -3.407], "HSE06": [-3.879, -2.937]}, "their_places": {"r²SCAN+rVV10": ["Γ, with 50% and 50% on the layers from the bottom", "0.56 of the way from Γ to K, with 50% and 50% on the layers from the bottom"], "rev-vdW-DF2 with spin–orbit coupling": ["Γ, with 50% and 50% on the layers from the bottom", "0.56 of the way from Γ to K, with 50% and 50% on the layers from the bottom"], "HSE06": ["Γ, with 50% and 50% on the layers from the bottom", "0.56 of the way from Γ to K, with 50% and 50% on the layers from the bottom"]}}, "bridge": {"sites": "midway between the hollows", "energy_over_the_first_hollow_meV_per_cell": {"r²SCAN+rVV10": 15.32, "LDA": 16.22, "HSE06-D3(BJ)": 21.62}, "spacing_A": {"r²SCAN+rVV10": 3.163, "LDA": 2.999}, "upward_force_left_on_the_upper_layer_eV_per_A_per_cell": {"HSE06-D3(BJ)": -0.135}}, "eclipsed": {"sites": "AbA AcA", "energy_over_the_first_hollow_meV_per_cell": {"r²SCAN+rVV10": 73.89, "optB86b-vdW": 71.16, "LDA": 65.64, "HSE06-D3(BJ)": 128.15}, "spacing_A": {"r²SCAN+rVV10": 3.658, "rev-vdW-DF2": 3.576, "optB86b-vdW": 3.584, "LDA": 3.56}, "upward_force_left_on_the_upper_layer_eV_per_A_per_cell": {"HSE06-D3(BJ)": -0.113}}}, "sliding_between_the_hollows": {"methods_agree_on_the_lower_hollow": "no", "barrier_from_the_lower_hollow_meV_per_cell": {"r²SCAN+rVV10": 15.4, "LDA": 17.52}, "barrier_from_the_lower_hollow_meV_per_A2": {"r²SCAN+rVV10": 1.584, "LDA": 1.858}, "barrier_from_the_higher_hollow_meV_per_cell": {"r²SCAN+rVV10": 14.29, "LDA": 16.39}, "largest_shear_stress_out_of_the_lower_hollow_MPa": {"r²SCAN+rVV10": 386.0, "optB86b-vdW": 455.0, "LDA": 549.0}}, "r²SCAN+rVV10_along_the_long_diagonal": {"shift_from_the_eclipsed_stacking_A": [0.0, 0.967, 1.934, 2.418, 2.901, 3.385, 3.868, 4.835], "energy_meV_per_cell": [73.89, 45.57, 0.0, 8.09, 15.32, 9.9, 1.11, 47.15], "spacing_A": [3.658, 3.403, 3.093, 3.136, 3.163, 3.099, 3.025, 3.402]}, "r²SCAN+rVV10_structure_in_the_first_hollow": {"cell_A": [[2.9011, -1.675, 0.0], [2.9011, 1.675, 0.0], [0.0, 0.0, 24.0]], "fractional_positions": {"Te": "0.0000 0.0000 0.2951; 0.3333 0.3333 0.7049", "W": "0.3333 0.3333 0.3740; 0.0000 0.0000 0.6260", "S": "0.0000 0.0000 0.4356; 0.3333 0.3333 0.5644"}}, "run_times": ["r²SCAN+rVV10 relaxation in VASP, 6 runs (3 to 6 atoms): 52 to 246 s each on 8 vCPUs (AMD EPYC).", "r²SCAN+rVV10 relaxation in VASP, 6 runs (6 atoms): 243 to 561 s each on 16 vCPUs (AMD EPYC, Intel Xeon).", "r²SCAN+rVV10 single point and bands in VASP, 2 runs (6 atoms): 109 to 146 s each on 16 vCPUs (AMD EPYC, Intel Xeon).", "r²SCAN+rVV10 single points in VASP, 2 runs (6 atoms): 399 to 433 s each on 8 vCPUs (AMD EPYC, Intel Xeon).", "rev-vdW-DF2 relaxation in VASP, 10 runs (3 to 6 atoms): 44 to 259 s each on 8 vCPUs (AMD EPYC).", "rev-vdW-DF2 single point and bands in VASP, 2 runs (6 atoms): 105 to 115 s each on 8 vCPUs (AMD EPYC).", "rev-vdW-DF2 single point and bands with spin–orbit coupling in VASP, 2 runs (6 atoms): 248 to 277 s each on 16 vCPUs (AMD EPYC).", "rev-vdW-DF2 single points in VASP, 2 runs (6 atoms): 218 s each on 8 vCPUs (AMD EPYC, Intel Xeon).", "optB86b-vdW relaxation in VASP, 10 runs (3 to 6 atoms): 38 to 321 s each on 8 vCPUs (AMD EPYC, Intel Xeon).", "optB86b-vdW single point and bands in VASP, 2 runs (6 atoms): 112 to 160 s each on 8 vCPUs (AMD EPYC).", "optB86b-vdW single points in VASP, 2 runs (6 atoms): 274 to 341 s each on 8 vCPUs (AMD EPYC, Intel Xeon).", "LDA relaxation in VASP, 10 runs (3 to 6 atoms): 21 to 322 s each on 8 vCPUs (AMD EPYC, Intel Xeon).", "LDA single point and bands in VASP, 2 runs (6 atoms): 80 to 87 s each on 8 vCPUs (AMD EPYC).", "LDA single points in VASP, 2 runs (6 atoms): 152 to 175 s each on 8 vCPUs (AMD EPYC).", "HSE06-D3(BJ) single point in VASP, 4 runs (6 atoms): 561 to 1,095 s each on 32 vCPUs (AMD EPYC).", "r²SCAN+rVV10 single points with spin in VASP, 2 runs (6 atoms): 384 to 454 s each on 8 vCPUs (AMD EPYC).", "r²SCAN+rVV10 single points of the layers, together and alone, in VASP, 2 runs (6 atoms): 191 to 217 s each on 8 vCPUs (AMD EPYC)."]}